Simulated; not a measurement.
{"formula": "TlGeAsO4", "space_group": "P2_1/m", "property": "Bader charges", "method": {"name": "r²SCAN+rVV10, with Bader's analysis of the density", "program": "our DFT code", "known_error": "In our tests on over 100 crystals, our DFT code's and VASP's mean charges of an element differed by 0.01 e in the median, and by about 0.3 e at most, in perchlorates, where our DFT code's match a calculation with all the electrons."}, "notes": ["A Bader charge is not an oxidation state: in a salt it's usually smaller, and in an alloy it also counts how the atoms share the space.", "Our own script averages the atoms' charges, and gives any maximum of the density on a bond between two like atoms of a non-metal or metalloid to those atoms.", "The values leave out spin–orbit coupling.", "The remaining notes are on the crystal's structure and ground state.", "The gap in r²SCAN+rVV10 is typically 20 to 30% too narrow, by our tests.", "With spin–orbit coupling a gap in r²SCAN+rVV10 is usually too narrow, so it needn't be nearer the real one than the gap without."], "structure": {"cell": {"a": 6.508, "b": 5.436, "c": 7.288, "beta": 105.1}, "sites": [["Tl", "2e", 0.2313, 0.25, 0.0229], ["Ge", "2e", 0.7981, 0.25, 0.3142], ["As", "2e", 0.2693, 0.25, 0.5064], ["O", "2e", 0.0015, 0.25, 0.5345], ["O", "2e", 0.8803, 0.25, 0.1115], ["O", "4f", 0.3676, 0.0068, 0.6697]], "relaxed_in": "r²SCAN+rVV10", "starting_structure": "a calculated one from the Alexandria database"}, "values": {"mean_charges_e": {"Tl": 0.79, "Ge": 2.43, "As": 1.81, "O": -1.26}, "mean_basin_volumes_Å3": {"Tl": 31.4, "Ge": 8.0, "As": 16.6, "O": 16.2}}, "ground_state": {"method": "r²SCAN+rVV10", "program": "our DFT code", "energy_above_hull_meV_per_atom": 99, "magnetic_order": "none"}, "notes_on_the_results": {"notes": ["The basins leave out 3% of the cell, where the density is under 0.001 electrons per bohr³."]}, "run_times": {"this_property": ["Our DFT code, r²SCAN+rVV10 single point with Bader charges (14 atoms, 150 k-points): 15 s on 16 vCPUs (Intel Xeon)."]}}